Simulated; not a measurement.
{"material": "amorphous Y₀.₉Hf₀.₁O₁.₅₅ on GaN", "family": "amorphous insulators on GaN and silicon carbide", "design": {"channel": "GaN", "host": "Y", "guest": "Hf", "share": 0.1, "nitrogen": 0}, "what": "one periodic stack of amorphous Y₀.₉Hf₀.₁O₁.₅₅ and GaN(0001), with two interfaces", "formula": "Ga120Hf4Y36H18N120O71", "method": "Quenched from the melt with the learned potential PET-MAD, and partly relaxed in r²SCAN with the channel's inner planes held. The barriers use this stack's line-up, HSE06 edges for the channel, and dielectric-dependent PBE0 edges for the vibrating glass. The channel is two mirrored halves, whose backs are capped with hydrogen and face each other across a gap.", "check_against_measurements": {"summary": "Barriers for holes were compared with 18 photoemission values from three groups, mostly of simple oxides on GaN. A change of insulator within one group's values was 0.63 eV off, against 1.03 eV for predicting no change, but among the metal oxides alone it was hardly better than predicting no change. Barriers for electrons failed the same check (1.6 eV off, no better than no change), and oxynitrides, the interface's own dipole and the other properties are unchecked.", "properties": {"barrier for holes": {"bar": "missed, with an error in a change of 0.63 eV, where 0.5 was allowed and predicting no change gives 1.03", "least_change_taken_as_resolved": "0.65 eV"}}, "failed": {"barrier for electrons": "an error in a change of 1.63 eV, against a bar of 0.50 and 1.60 for predicting no change"}}, "known_limit": "Against 12 measured cases on GaN and SiC, ten of this method's conduction edges were within about 0.8 eV, as often high as low. MgO's was about 3 eV too low, and that of an oxide of Al and Ti 1.5 eV too high. So a change in the barrier for electrons between insulators was no better than predicting none.", "caveats": ["By our own rule, a cell is partly crystallised if its cations' strongest Bragg peak is over half a perfect crystal's. Glassy ones have 0.15 to 0.4 of it, and some lie between.", "The hybrid's gaps of these glasses can miss those of real films by about 2 eV either way. Silica's is 9.9 eV against a measured 8.9 (Afanas'ev and Stesmans, 2000), and MgO's barriers on GaN are 2.3 eV for holes and 0.1 for electrons, against a measured 1.2 and 2.8 (Supardan and colleagues, 2019)."], "quench_ps": 13.8, "partly_crystallised": false, "strongest_bragg_peak_of_the_cations": 0.403, "barriers_ev": {"electrons": 1.1, "holes": 1.492}, "r2scan_gap_at_one_k_point_ev": 2.043, "largest_force_left_ev_angstrom": 0.064, "structure_from_learned_potential": {"lattice_angstrom": [[9.567, 5.524, 0.0], [-9.567, 5.524, 0.0], [0.0, 0.0, 45.631]], "sites_fractional": [["Ga", 0.0001, 0.4995, 0.6166], ["Ga", 0.1679, 0.8334, 0.6151], ["Ga", 0.0006, 0.0004, 0.6151], ["Ga", 0.1692, 0.334, 0.6146], ["Ga", 0.3324, 0.6664, 0.6146], ["Ga", 0.3339, 0.1674, 0.6156], ["Ga", 0.5005, 0.501, 0.615], ["Ga", 0.6678, 0.8341, 0.6146], ["Ga", 0.4992, 0.9998, 0.6168], ["Ga", 0.6664, 0.3334, 0.6147], ["Ga", 0.8322, 0.6648, 0.6139], ["Ga", 0.8339, 0.1662, 0.6145], ["N", 0.1653, 0.6663, 0.6012], ["N", 0.3336, 0.0001, 0.6015], ["N", 0.1669, 0.1658, 0.601], ["N", 0.3344, 0.501, 0.6006], ["N", 0.5001, 0.8348, 0.6014], ["N", 0.4996, 0.3337, 0.601], ["N", 0.6666, 0.6672, 0.6006], ["N", 0.8343, 0.0003, 0.6007], ["N", 0.6661, 0.1653, 0.6014], ["N", 0.8348, 0.4987, 0.6009], ["N", 0.0011, 0.8332, 0.6012], ["N", 0.0008, 0.3337, 0.6013], ["Ga", 0.1661, 0.6664, 0.5583], ["Ga", 0.3336, 0.0001, 0.5585], ["Ga", 0.1668, 0.1664, 0.5582], ["Ga", 0.3336, 0.5002, 0.558], ["Ga", 0.5001, 0.834, 0.5584], ["Ga", 0.4998, 0.3333, 0.5582], ["Ga", 0.6664, 0.6666, 0.5579], ["Ga", 0.8336, 0.0001, 0.558], ["Ga", 0.6663, 0.1661, 0.5584], ["Ga", 0.8339, 0.4996, 0.5582], ["Ga", 0.0005, 0.8335, 0.5582], ["Ga", 0.0002, 0.3337, 0.5584], ["N", 0.0, 0.5, 0.5439], ["N", 0.1667, 0.8333, 0.5439], ["N", 0.0, 0.0, 0.5439], ["N", 0.1667, 0.3333, 0.5439], ["N", 0.3333, 0.6667, 0.5439], ["N", 0.3333, 0.1667, 0.5439], ["N", 0.5, 0.5, 0.5439], ["N", 0.6667, 0.8333, 0.5439], ["N", 0.5, 0.0, 0.5439], ["N", 0.6667, 0.3333, 0.5439], ["N", 0.8333, 0.6667, 0.5439], ["N", 0.8333, 0.1667, 0.5439], ["Ga", 0.0, 0.5, 0.501], ["Ga", 0.1667, 0.8333, 0.501], ["Ga", 0.0, 0.0, 0.501], ["Ga", 0.1667, 0.3333, 0.501], ["Ga", 0.3333, 0.6667, 0.501], ["Ga", 0.3333, 0.1667, 0.501], ["Ga", 0.5, 0.5, 0.501], ["Ga", 0.6667, 0.8333, 0.501], ["Ga", 0.5, 0.0, 0.501], ["Ga", 0.6667, 0.3333, 0.501], ["Ga", 0.8333, 0.6667, 0.501], ["Ga", 0.8333, 0.1667, 0.501], ["N", 0.1667, 0.6667, 0.487], ["N", 0.3333, 1.0, 0.487], ["N", 0.1667, 0.1667, 0.487], ["N", 0.3333, 0.5, 0.487], ["N", 0.5, 0.8333, 0.487], ["N", 0.5, 0.3333, 0.487], ["N", 0.6667, 0.6667, 0.487], ["N", 0.8333, 1.0, 0.487], ["N", 0.6667, 0.1667, 0.487], ["N", 0.8333, 0.5, 0.487], ["N", 0.0, 0.8333, 0.487], ["N", 1.0, 0.3333, 0.487], ["Ga", 0.1667, 0.6667, 0.4441], ["Ga", 0.3333, 1.0, 0.4441], ["Ga", 0.1667, 0.1667, 0.4441], ["Ga", 0.3333, 0.5, 0.4441], ["Ga", 0.5, 0.8333, 0.4441], ["Ga", 0.5, 0.3333, 0.4441], ["Ga", 0.6667, 0.6667, 0.4441], ["Ga", 0.8333, 1.0, 0.4441], ["Ga", 0.6667, 0.1667, 0.4441], ["Ga", 0.8333, 0.5, 0.4441], ["Ga", 0.0, 0.8333, 0.4441], ["Ga", 1.0, 0.3333, 0.4441], ["N", 0.0, 0.5, 0.4301], ["N", 0.1667, 0.8333, 0.4301], ["N", 0.0, 0.0, 0.4301], ["N", 0.1667, 0.3333, 0.4301], ["N", 0.3333, 0.6667, 0.4301], ["N", 0.3333, 0.1667, 0.4301], ["N", 0.5, 0.5, 0.4301], ["N", 0.6667, 0.8333, 0.4301], ["N", 0.5, 0.0, 0.4301], ["N", 0.6667, 0.3333, 0.4301], ["N", 0.8333, 0.6667, 0.4301], ["N", 0.8333, 0.1667, 0.4301], ["Ga", 0.0, 0.5, 0.3872], ["Ga", 0.1667, 0.8333, 0.3872], ["Ga", 0.0, 0.0, 0.3872], ["Ga", 0.1667, 0.3333, 0.3872], ["Ga", 0.3333, 0.6667, 0.3872], ["Ga", 0.3333, 0.1667, 0.3872], ["Ga", 0.5, 0.5, 0.3872], ["Ga", 0.6667, 0.8333, 0.3872], ["Ga", 0.5, 0.0, 0.3872], ["Ga", 0.6667, 0.3333, 0.3872], ["Ga", 0.8333, 0.6667, 0.3872], ["Ga", 0.8333, 0.1667, 0.3872], ["N", 0.1667, 0.6667, 0.3732], ["N", 0.3333, 1.0, 0.3732], ["N", 0.1667, 0.1667, 0.3732], ["N", 0.3333, 0.5, 0.3732], ["N", 0.5, 0.8333, 0.3732], ["N", 0.5, 0.3333, 0.3732], ["N", 0.6667, 0.6667, 0.3732], ["N", 0.8333, 1.0, 0.3732], ["N", 0.6667, 0.1667, 0.3732], ["N", 0.8333, 0.5, 0.3732], ["N", 0.0, 0.8333, 0.3732], ["N", 1.0, 0.3333, 0.3732], ["H", 0.3333, 1.0, 0.3508], ["H", 0.1667, 0.1667, 0.3508], ["H", 0.3333, 0.5, 0.3508], ["H", 0.5, 0.8333, 0.3508], ["H", 0.6667, 0.6667, 0.3508], ["H", 0.6667, 0.1667, 0.3508], ["H", 0.8333, 0.5, 0.3508], ["H", 0.0, 0.8333, 0.3508], ["H", 1.0, 0.3333, 0.3508], ["Ga", 0.0013, 0.4985, 0.0002], ["Ga", 0.1608, 0.8276, 0.9975], ["Ga", 0.0021, 0.9994, 1.0], ["Ga", 0.1639, 0.334, 0.0008], ["Ga", 0.3333, 0.6667, 0.0011], ["Ga", 0.3346, 0.176, 0.0005], ["Ga", 0.5001, 0.5011, 0.0095], ["Ga", 0.6659, 0.836, 0.0016], ["Ga", 0.4978, 0.9981, 0.998], ["Ga", 0.6728, 0.3298, 0.0], ["Ga", 0.8289, 0.6635, 0.9993], ["Ga", 0.8361, 0.1636, 0.9961], ["N", 0.167, 0.6672, 0.0142], ["N", 0.3298, 0.0014, 0.0118], ["N", 0.1664, 0.1688, 0.0146], ["N", 0.3321, 0.499, 0.0155], ["N", 0.4975, 0.8339, 0.0145], ["N", 0.5062, 0.3358, 0.0148], ["N", 0.6669, 0.6681, 0.0153], ["N", 0.8356, 0.0004, 0.014], ["N", 0.667, 0.1608, 0.0132], ["N", 0.8347, 0.5003, 0.0138], ["N", 0.9969, 0.8293, 0.0136], ["N", 0.996, 0.3307, 0.0141], ["Ga", 0.1662, 0.6672, 0.0567], ["Ga", 0.3327, 0.9992, 0.0556], ["Ga", 0.1662, 0.1666, 0.057], ["Ga", 0.331, 0.4998, 0.0584], ["Ga", 0.4997, 0.8341, 0.0569], ["Ga", 0.501, 0.3313, 0.0581], ["Ga", 0.6694, 0.6692, 0.0583], ["Ga", 0.8346, 0.0016, 0.0565], ["Ga", 0.6673, 0.1649, 0.056], ["Ga", 0.8339, 0.5003, 0.0566], ["Ga", 0.0003, 0.8331, 0.0563], ["Ga", 0.9981, 0.3322, 0.0566], ["N", 0.0, 0.5, 0.0709], ["N", 0.1667, 0.8333, 0.0709], ["N", 0.0, 0.0, 0.0709], ["N", 0.1667, 0.3333, 0.0709], ["N", 0.3333, 0.6667, 0.0709], ["N", 0.3333, 0.1667, 0.0709], ["N", 0.5, 0.5, 0.0709], ["N", 0.6667, 0.8333, 0.0709], ["N", 0.5, 0.0, 0.0709], ["N", 0.6667, 0.3333, 0.0709], ["N", 0.8333, 0.6667, 0.0709], ["N", 0.8333, 0.1667, 0.0709], ["Ga", 0.0, 0.5, 0.1138], ["Ga", 0.1667, 0.8333, 0.1138], ["Ga", 0.0, 0.0, 0.1138], ["Ga", 0.1667, 0.3333, 0.1138], ["Ga", 0.3333, 0.6667, 0.1138], ["Ga", 0.3333, 0.1667, 0.1138], ["Ga", 0.5, 0.5, 0.1138], ["Ga", 0.6667, 0.8333, 0.1138], ["Ga", 0.5, 0.0, 0.1138], ["Ga", 0.6667, 0.3333, 0.1138], ["Ga", 0.8333, 0.6667, 0.1138], ["Ga", 0.8333, 0.1667, 0.1138], ["N", 0.1667, 0.6667, 0.1279], ["N", 0.3333, 1.0, 0.1279], ["N", 0.1667, 0.1667, 0.1279], ["N", 0.3333, 0.5, 0.1279], ["N", 0.5, 0.8333, 0.1279], ["N", 0.5, 0.3333, 0.1279], ["N", 0.6667, 0.6667, 0.1279], ["N", 0.8333, 1.0, 0.1279], ["N", 0.6667, 0.1667, 0.1279], ["N", 0.8333, 0.5, 0.1279], ["N", 0.0, 0.8333, 0.1279], ["N", 1.0, 0.3333, 0.1279], ["Ga", 0.1667, 0.6667, 0.1708], ["Ga", 0.3333, 1.0, 0.1708], ["Ga", 0.1667, 0.1667, 0.1708], ["Ga", 0.3333, 0.5, 0.1708], ["Ga", 0.5, 0.8333, 0.1708], ["Ga", 0.5, 0.3333, 0.1708], ["Ga", 0.6667, 0.6667, 0.1708], ["Ga", 0.8333, 1.0, 0.1708], ["Ga", 0.6667, 0.1667, 0.1708], ["Ga", 0.8333, 0.5, 0.1708], ["Ga", 0.0, 0.8333, 0.1708], ["Ga", 1.0, 0.3333, 0.1708], ["N", 0.0, 0.5, 0.1848], ["N", 0.1667, 0.8333, 0.1848], ["N", 0.0, 0.0, 0.1848], ["N", 0.1667, 0.3333, 0.1848], ["N", 0.3333, 0.6667, 0.1848], ["N", 0.3333, 0.1667, 0.1848], ["N", 0.5, 0.5, 0.1848], ["N", 0.6667, 0.8333, 0.1848], ["N", 0.5, 0.0, 0.1848], ["N", 0.6667, 0.3333, 0.1848], ["N", 0.8333, 0.6667, 0.1848], ["N", 0.8333, 0.1667, 0.1848], ["Ga", 0.0, 0.5, 0.2277], ["Ga", 0.1667, 0.8333, 0.2277], ["Ga", 0.0, 0.0, 0.2277], ["Ga", 0.1667, 0.3333, 0.2277], ["Ga", 0.3333, 0.6667, 0.2277], ["Ga", 0.3333, 0.1667, 0.2277], ["Ga", 0.5, 0.5, 0.2277], ["Ga", 0.6667, 0.8333, 0.2277], ["Ga", 0.5, 0.0, 0.2277], ["Ga", 0.6667, 0.3333, 0.2277], ["Ga", 0.8333, 0.6667, 0.2277], ["Ga", 0.8333, 0.1667, 0.2277], ["N", 0.1667, 0.6667, 0.2417], ["N", 0.3333, 1.0, 0.2417], ["N", 0.1667, 0.1667, 0.2417], ["N", 0.3333, 0.5, 0.2417], ["N", 0.5, 0.8333, 0.2417], ["N", 0.5, 0.3333, 0.2417], ["N", 0.6667, 0.6667, 0.2417], ["N", 0.8333, 1.0, 0.2417], ["N", 0.6667, 0.1667, 0.2417], ["N", 0.8333, 0.5, 0.2417], ["N", 0.0, 0.8333, 0.2417], ["N", 1.0, 0.3333, 0.2417], ["H", 0.3333, 1.0, 0.264], ["H", 0.1667, 0.1667, 0.264], ["H", 0.3333, 0.5, 0.264], ["H", 0.5, 0.8333, 0.264], ["H", 0.6667, 0.6667, 0.264], ["H", 0.6667, 0.1667, 0.264], ["H", 0.8333, 0.5, 0.264], ["H", 0.0, 0.8333, 0.264], ["H", 1.0, 0.3333, 0.264], ["O", 0.5023, 0.5058, 0.6558], ["O", 0.4838, 0.9869, 0.9573], ["Y", 0.4977, 0.6888, 0.6816], ["Y", 0.6272, 0.6642, 0.7434], ["Y", 0.6807, 0.4998, 0.6835], ["O", 0.8213, 0.5217, 0.8433], ["Y", 0.8726, 0.394, 0.7461], ["O", 0.0213, 0.512, 0.9599], ["Y", 0.3733, 0.8772, 0.8674], ["Hf", 0.1741, 0.5129, 0.9351], ["Y", 0.3049, 0.0288, 0.9389], ["Y", 0.9851, 0.8182, 0.6802], ["O", 0.4601, 0.0821, 0.8448], ["O", 0.6891, 0.3444, 0.7164], ["O", 0.1693, 0.3753, 0.9048], ["O", 0.8298, 0.6579, 0.6543], ["O", 0.572, 0.5706, 0.8274], ["Y", 0.2281, 0.492, 0.7479], ["O", 0.5061, 0.5149, 0.7103], ["O", 0.1769, 0.3328, 0.6549], ["O", 0.4913, 0.1849, 0.9129], ["O", 0.1655, 0.3564, 0.9613], ["O", 0.1689, 0.827, 0.7173], ["O", 0.9228, 0.0256, 0.899], ["Y", 0.9816, 0.7753, 0.7491], ["O", 0.9365, 0.7797, 0.9013], ["O", 0.8191, 0.6618, 0.7164], ["O", 0.9212, 0.5804, 0.7757], ["O", 0.3264, 0.1688, 0.7193], ["O", 0.6693, 0.838, 0.6553], ["O", 0.1807, 0.9102, 0.8559], ["O", 0.6774, 0.3206, 0.9603], ["O", 0.0079, 0.4094, 0.8428], ["O", 0.4024, 0.0377, 0.7805], ["Hf", 0.8687, 0.4149, 0.8743], ["O", 0.5411, 0.8785, 0.8409], ["O", 0.5042, 0.0426, 0.7188], ["Hf", 0.0303, 0.9461, 0.8727], ["O", 0.3323, 0.1677, 0.6563], ["O", 0.9866, 0.985, 0.6557], ["O", 0.8008, 0.651, 0.959], ["O", 0.8114, 0.0849, 0.8256], ["O", 0.7836, 0.2179, 0.8854], ["O", 0.2003, 0.0893, 0.9018], ["Y", 0.5978, 0.0681, 0.8108], ["O", 0.1689, 0.8337, 0.6572], ["Y", 0.957, 0.6347, 0.9312], ["Y", 0.7351, 0.0373, 0.7495], ["O", 0.1482, 0.8196, 0.9568], ["O", 0.764, 0.4778, 0.9039], ["Y", 0.8898, 0.9341, 0.8063], ["O", 0.5602, 0.4021, 0.7773], ["O", 0.4398, 0.5777, 0.7724], ["O", 0.2533, 0.6842, 0.7786], ["O", 0.0722, 0.0758, 0.835], ["O", 0.2242, 0.2924, 0.7781], ["O", 0.6672, 0.3351, 0.655], ["Y", 0.6911, 0.6182, 0.8725], ["O", 0.3306, 0.6687, 0.6551], ["O", 0.4947, 0.0113, 0.6575], ["Y", 0.4289, 0.7067, 0.8093], ["O", 0.9737, 0.9515, 0.7165], ["Y", 0.0191, 0.3304, 0.6823], ["Y", 0.6678, 0.1785, 0.6823], ["O", 0.8375, 0.177, 0.7126], ["Y", 0.8279, 0.9871, 0.6836], ["Y", 0.0833, 0.1803, 0.9293], ["Y", 0.3694, 0.8575, 0.7481], ["Y", 0.397, 0.2202, 0.8733], ["Y", 0.2537, 0.0364, 0.8141], ["O", 0.7062, 0.2078, 0.7711], ["O", 0.8359, 0.8349, 0.8503], ["Y", 0.3294, 0.3267, 0.684], ["O", 0.2754, 0.465, 0.8249], ["O", 0.0351, 0.5252, 0.9001], ["Y", 0.1767, 0.6633, 0.6851], ["O", 0.3453, 0.6841, 0.7172], ["O", 0.0364, 0.4058, 0.7787], ["Y", 0.0388, 0.2582, 0.8103], ["O", 0.3095, 0.6733, 0.903], ["O", 0.0138, 0.498, 0.6573], ["O", 0.5549, 0.8926, 0.7781], ["O", 0.3333, 0.6459, 0.9612], ["Y", 0.1224, 0.1281, 0.7436], ["O", 0.255, 0.6951, 0.8393], ["O", 0.7904, 0.7436, 0.7782], ["Y", 0.7356, 0.984, 0.8704], ["Y", 0.0735, 0.5791, 0.808], ["Y", 0.4982, 0.7928, 0.9303], ["Y", 0.6754, 0.1571, 0.9296], ["Y", 0.2116, 0.5104, 0.8673], ["O", 0.4981, 0.4303, 0.8906], ["Y", 0.5134, 0.2173, 0.748], ["O", 0.1662, 0.3128, 0.7158], ["O", 0.0853, 0.9506, 0.7799], ["O", 0.6631, 0.8494, 0.7181], ["Y", 0.8265, 0.8475, 0.9343], ["O", 0.5589, 0.9631, 0.9001], ["O", 0.9307, 0.0938, 0.7719], ["Hf", 0.4018, 0.4102, 0.8019], ["O", 0.835, 0.1626, 0.6559], ["O", 0.6521, 0.7609, 0.9014], ["O", 0.0541, 0.4902, 0.7176], ["O", 0.3655, 0.2529, 0.8276], ["Y", 0.5642, 0.3895, 0.933], ["O", 0.353, 0.2183, 0.9608], ["O", 0.8429, 0.1544, 0.9561], ["Y", 0.7362, 0.5505, 0.8027], ["O", 0.6577, 0.8236, 0.9622], ["O", 0.0153, 0.0032, 0.96], ["Y", 0.3315, 0.0146, 0.6851]]}, "structure_after_r2scan": {"lattice_angstrom": [[9.567, 5.524, 0.0], [-9.567, 5.524, 0.0], [0.0, 0.0, 45.631]], "sites_fractional": [["Ga", 0.9999, 0.4996, 0.6163], ["Ga", 0.1673, 0.8334, 0.615], ["Ga", 0.9995, 0.9996, 0.6148], ["Ga", 0.1683, 0.3334, 0.6145], ["Ga", 0.332, 0.6661, 0.6145], ["Ga", 0.3332, 0.1673, 0.6154], ["Ga", 0.4998, 0.5007, 0.6148], ["Ga", 0.6671, 0.8339, 0.6144], ["Ga", 0.4984, 0.9999, 0.6165], ["Ga", 0.666, 0.3334, 0.6146], ["Ga", 0.8316, 0.6644, 0.6137], ["Ga", 0.8333, 0.1659, 0.6143], ["N", 0.1653, 0.6665, 0.6011], ["N", 0.333, 0.0002, 0.6013], ["N", 0.1662, 0.1654, 0.6009], ["N", 0.3336, 0.5007, 0.6005], ["N", 0.4996, 0.8347, 0.6013], ["N", 0.4993, 0.3335, 0.6008], ["N", 0.6662, 0.6671, 0.6004], ["N", 0.8336, 0.0002, 0.6005], ["N", 0.6657, 0.1654, 0.6012], ["N", 0.8345, 0.4986, 0.6008], ["N", 0.0006, 0.8328, 0.601], ["N", 0.0003, 0.3335, 0.6012], ["Ga", 0.1662, 0.6665, 0.5583], ["Ga", 0.3335, 0.0002, 0.5585], ["Ga", 0.1667, 0.1665, 0.5582], ["Ga", 0.3335, 0.5002, 0.558], ["Ga", 0.4999, 0.834, 0.5585], ["Ga", 0.4998, 0.3334, 0.5582], ["Ga", 0.6664, 0.6667, 0.558], ["Ga", 0.8335, 0.0001, 0.558], ["Ga", 0.6662, 0.1662, 0.5584], ["Ga", 0.8339, 0.4996, 0.5582], ["Ga", 0.0004, 0.8334, 0.5582], ["Ga", 0.0001, 0.3337, 0.5584], ["N", 0.0, 0.5, 0.5439], ["N", 0.1667, 0.8333, 0.5439], ["N", 0.0, 0.0, 0.5439], ["N", 0.1667, 0.3333, 0.5439], ["N", 0.3333, 0.6667, 0.5439], ["N", 0.3333, 0.1667, 0.5439], ["N", 0.5, 0.5, 0.5439], ["N", 0.6667, 0.8333, 0.5439], ["N", 0.5, 0.0, 0.5439], ["N", 0.6667, 0.3333, 0.5439], ["N", 0.8333, 0.6667, 0.5439], ["N", 0.8333, 0.1667, 0.5439], ["Ga", 0.0, 0.5, 0.501], ["Ga", 0.1667, 0.8333, 0.501], ["Ga", 0.0, 0.0, 0.501], ["Ga", 0.1667, 0.3333, 0.501], ["Ga", 0.3333, 0.6667, 0.501], ["Ga", 0.3333, 0.1667, 0.501], ["Ga", 0.5, 0.5, 0.501], ["Ga", 0.6667, 0.8333, 0.501], ["Ga", 0.5, 0.0, 0.501], ["Ga", 0.6667, 0.3333, 0.501], ["Ga", 0.8333, 0.6667, 0.501], ["Ga", 0.8333, 0.1667, 0.501], ["N", 0.1667, 0.6667, 0.487], ["N", 0.3333, 1.0, 0.487], ["N", 0.1667, 0.1667, 0.487], ["N", 0.3333, 0.5, 0.487], ["N", 0.5, 0.8333, 0.487], ["N", 0.5, 0.3333, 0.487], ["N", 0.6667, 0.6667, 0.487], ["N", 0.8333, 1.0, 0.487], ["N", 0.6667, 0.1667, 0.487], ["N", 0.8333, 0.5, 0.487], ["N", 0.0, 0.8333, 0.487], ["N", 1.0, 0.3333, 0.487], ["Ga", 0.1667, 0.6667, 0.4441], ["Ga", 0.3333, 1.0, 0.4441], ["Ga", 0.1667, 0.1667, 0.4441], ["Ga", 0.3333, 0.5, 0.4441], ["Ga", 0.5, 0.8333, 0.4441], ["Ga", 0.5, 0.3333, 0.4441], ["Ga", 0.6667, 0.6667, 0.4441], ["Ga", 0.8333, 1.0, 0.4441], ["Ga", 0.6667, 0.1667, 0.4441], ["Ga", 0.8333, 0.5, 0.4441], ["Ga", 0.0, 0.8333, 0.4441], ["Ga", 1.0, 0.3333, 0.4441], ["N", 0.0, 0.5, 0.4301], ["N", 0.1667, 0.8333, 0.4301], ["N", 0.0, 0.0, 0.4301], ["N", 0.1667, 0.3333, 0.4301], ["N", 0.3333, 0.6667, 0.4301], ["N", 0.3333, 0.1667, 0.4301], ["N", 0.5, 0.5, 0.4301], ["N", 0.6667, 0.8333, 0.4301], ["N", 0.5, 0.0, 0.4301], ["N", 0.6667, 0.3333, 0.4301], ["N", 0.8333, 0.6667, 0.4301], ["N", 0.8333, 0.1667, 0.4301], ["Ga", 0.0, 0.5, 0.3872], ["Ga", 0.1667, 0.8333, 0.3872], ["Ga", 0.0, 0.0, 0.3872], ["Ga", 0.1667, 0.3333, 0.3872], ["Ga", 0.3333, 0.6667, 0.3872], ["Ga", 0.3333, 0.1667, 0.3872], ["Ga", 0.5, 0.5, 0.3872], ["Ga", 0.6667, 0.8333, 0.3872], ["Ga", 0.5, 0.0, 0.3872], ["Ga", 0.6667, 0.3333, 0.3872], ["Ga", 0.8333, 0.6667, 0.3872], ["Ga", 0.8333, 0.1667, 0.3872], ["N", 0.1667, 0.6667, 0.3732], ["N", 0.3333, 1.0, 0.3732], ["N", 0.1667, 0.1667, 0.3732], ["N", 0.3333, 0.5, 0.3732], ["N", 0.5, 0.8333, 0.3732], ["N", 0.5, 0.3333, 0.3732], ["N", 0.6667, 0.6667, 0.3732], ["N", 0.8333, 1.0, 0.3732], ["N", 0.6667, 0.1667, 0.3732], ["N", 0.8333, 0.5, 0.3732], ["N", 0.0, 0.8333, 0.3732], ["N", 1.0, 0.3333, 0.3732], ["H", 0.3333, 1.0, 0.3508], ["H", 0.1667, 0.1667, 0.3508], ["H", 0.3333, 0.5, 0.3508], ["H", 0.5, 0.8333, 0.3508], ["H", 0.6667, 0.6667, 0.3508], ["H", 0.6667, 0.1667, 0.3508], ["H", 0.8333, 0.5, 0.3508], ["H", 0.0, 0.8333, 0.3508], ["H", 1.0, 0.3333, 0.3508], ["Ga", 0.0024, 0.4994, 0.9998], ["Ga", 0.1615, 0.8282, 0.9971], ["Ga", 0.003, 0.0003, 0.9995], ["Ga", 0.1646, 0.3349, 0.0005], ["Ga", 0.3344, 0.6673, 0.0008], ["Ga", 0.3358, 0.1775, 0.0002], ["Ga", 0.5007, 0.502, 0.0093], ["Ga", 0.6667, 0.8365, 0.0012], ["Ga", 0.4983, 0.9988, 0.9976], ["Ga", 0.6739, 0.3308, 0.9994], ["Ga", 0.8294, 0.6642, 0.999], ["Ga", 0.8368, 0.1638, 0.9957], ["N", 0.1682, 0.6681, 0.0139], ["N", 0.3303, 0.0023, 0.0115], ["N", 0.1674, 0.1699, 0.0142], ["N", 0.3324, 0.4997, 0.0153], ["N", 0.4985, 0.8348, 0.0142], ["N", 0.5074, 0.3366, 0.0146], ["N", 0.668, 0.6691, 0.0151], ["N", 0.8367, 0.0011, 0.0137], ["N", 0.668, 0.1617, 0.0128], ["N", 0.8357, 0.5011, 0.0135], ["N", 0.9979, 0.8301, 0.0132], ["N", 0.9967, 0.3315, 0.0138], ["Ga", 0.1663, 0.6674, 0.0565], ["Ga", 0.3327, 0.9993, 0.0555], ["Ga", 0.1662, 0.1668, 0.0568], ["Ga", 0.3308, 0.4999, 0.0582], ["Ga", 0.4998, 0.8344, 0.0567], ["Ga", 0.5013, 0.3315, 0.0579], ["Ga", 0.6697, 0.6696, 0.0581], ["Ga", 0.8347, 0.0018, 0.0563], ["Ga", 0.6674, 0.1649, 0.0557], ["Ga", 0.8341, 0.5004, 0.0564], ["Ga", 0.0003, 0.8332, 0.0561], ["Ga", 0.998, 0.3323, 0.0563], ["N", 0.0, 0.5, 0.0709], ["N", 0.1667, 0.8333, 0.0709], ["N", 0.0, 0.0, 0.0709], ["N", 0.1667, 0.3333, 0.0709], ["N", 0.3333, 0.6667, 0.0709], ["N", 0.3333, 0.1667, 0.0709], ["N", 0.5, 0.5, 0.0709], ["N", 0.6667, 0.8333, 0.0709], ["N", 0.5, 0.0, 0.0709], ["N", 0.6667, 0.3333, 0.0709], ["N", 0.8333, 0.6667, 0.0709], ["N", 0.8333, 0.1667, 0.0709], ["Ga", 0.0, 0.5, 0.1138], ["Ga", 0.1667, 0.8333, 0.1138], ["Ga", 0.0, 0.0, 0.1138], ["Ga", 0.1667, 0.3333, 0.1138], ["Ga", 0.3333, 0.6667, 0.1138], ["Ga", 0.3333, 0.1667, 0.1138], ["Ga", 0.5, 0.5, 0.1138], ["Ga", 0.6667, 0.8333, 0.1138], ["Ga", 0.5, 0.0, 0.1138], ["Ga", 0.6667, 0.3333, 0.1138], ["Ga", 0.8333, 0.6667, 0.1138], ["Ga", 0.8333, 0.1667, 0.1138], ["N", 0.1667, 0.6667, 0.1279], ["N", 0.3333, 1.0, 0.1279], ["N", 0.1667, 0.1667, 0.1279], ["N", 0.3333, 0.5, 0.1279], ["N", 0.5, 0.8333, 0.1279], ["N", 0.5, 0.3333, 0.1279], ["N", 0.6667, 0.6667, 0.1279], ["N", 0.8333, 1.0, 0.1279], ["N", 0.6667, 0.1667, 0.1279], ["N", 0.8333, 0.5, 0.1279], ["N", 0.0, 0.8333, 0.1279], ["N", 1.0, 0.3333, 0.1279], ["Ga", 0.1667, 0.6667, 0.1708], ["Ga", 0.3333, 1.0, 0.1708], ["Ga", 0.1667, 0.1667, 0.1708], ["Ga", 0.3333, 0.5, 0.1708], ["Ga", 0.5, 0.8333, 0.1708], ["Ga", 0.5, 0.3333, 0.1708], ["Ga", 0.6667, 0.6667, 0.1708], ["Ga", 0.8333, 1.0, 0.1708], ["Ga", 0.6667, 0.1667, 0.1708], ["Ga", 0.8333, 0.5, 0.1708], ["Ga", 0.0, 0.8333, 0.1708], ["Ga", 1.0, 0.3333, 0.1708], ["N", 0.0, 0.5, 0.1848], ["N", 0.1667, 0.8333, 0.1848], ["N", 0.0, 0.0, 0.1848], ["N", 0.1667, 0.3333, 0.1848], ["N", 0.3333, 0.6667, 0.1848], ["N", 0.3333, 0.1667, 0.1848], ["N", 0.5, 0.5, 0.1848], ["N", 0.6667, 0.8333, 0.1848], ["N", 0.5, 0.0, 0.1848], ["N", 0.6667, 0.3333, 0.1848], ["N", 0.8333, 0.6667, 0.1848], ["N", 0.8333, 0.1667, 0.1848], ["Ga", 0.0, 0.5, 0.2277], ["Ga", 0.1667, 0.8333, 0.2277], ["Ga", 0.0, 0.0, 0.2277], ["Ga", 0.1667, 0.3333, 0.2277], ["Ga", 0.3333, 0.6667, 0.2277], ["Ga", 0.3333, 0.1667, 0.2277], ["Ga", 0.5, 0.5, 0.2277], ["Ga", 0.6667, 0.8333, 0.2277], ["Ga", 0.5, 0.0, 0.2277], ["Ga", 0.6667, 0.3333, 0.2277], ["Ga", 0.8333, 0.6667, 0.2277], ["Ga", 0.8333, 0.1667, 0.2277], ["N", 0.1667, 0.6667, 0.2417], ["N", 0.3333, 1.0, 0.2417], ["N", 0.1667, 0.1667, 0.2417], ["N", 0.3333, 0.5, 0.2417], ["N", 0.5, 0.8333, 0.2417], ["N", 0.5, 0.3333, 0.2417], ["N", 0.6667, 0.6667, 0.2417], ["N", 0.8333, 1.0, 0.2417], ["N", 0.6667, 0.1667, 0.2417], ["N", 0.8333, 0.5, 0.2417], ["N", 0.0, 0.8333, 0.2417], ["N", 1.0, 0.3333, 0.2417], ["H", 0.3333, 1.0, 0.264], ["H", 0.1667, 0.1667, 0.264], ["H", 0.3333, 0.5, 0.264], ["H", 0.5, 0.8333, 0.264], ["H", 0.6667, 0.6667, 0.264], ["H", 0.6667, 0.1667, 0.264], ["H", 0.8333, 0.5, 0.264], ["H", 0.0, 0.8333, 0.264], ["H", 1.0, 0.3333, 0.264], ["O", 0.501, 0.5056, 0.6554], ["O", 0.4839, 0.988, 0.9568], ["Y", 0.4978, 0.6897, 0.6817], ["Y", 0.6253, 0.6628, 0.7436], ["Y", 0.6801, 0.5001, 0.6834], ["O", 0.8213, 0.5198, 0.8428], ["Y", 0.8714, 0.396, 0.7463], ["O", 0.0224, 0.5131, 0.9594], ["Y", 0.3745, 0.8802, 0.8673], ["Hf", 0.1761, 0.5143, 0.935], ["Y", 0.3043, 0.0303, 0.9387], ["Y", 0.984, 0.8174, 0.6801], ["O", 0.4594, 0.0833, 0.8441], ["O", 0.6883, 0.3445, 0.716], ["O", 0.1709, 0.377, 0.9044], ["O", 0.8285, 0.6578, 0.6538], ["O", 0.5738, 0.5731, 0.8273], ["Y", 0.2261, 0.493, 0.748], ["O", 0.5064, 0.5159, 0.7099], ["O", 0.1746, 0.332, 0.6546], ["O", 0.49, 0.1837, 0.9121], ["O", 0.1658, 0.3568, 0.9609], ["O", 0.1687, 0.8276, 0.7168], ["O", 0.9228, 0.0262, 0.8984], ["Y", 0.9818, 0.7783, 0.7489], ["O", 0.9356, 0.7788, 0.9005], ["O", 0.8201, 0.6633, 0.7159], ["O", 0.921, 0.5829, 0.7754], ["O", 0.3266, 0.1709, 0.7189], ["O", 0.6683, 0.8384, 0.655], ["O", 0.182, 0.9137, 0.8557], ["O", 0.6789, 0.3218, 0.9596], ["O", 0.0078, 0.4105, 0.8426], ["O", 0.4022, 0.0401, 0.7799], ["Hf", 0.8693, 0.4158, 0.8742], ["O", 0.5407, 0.8809, 0.8404], ["O", 0.5019, 0.0435, 0.7183], ["Hf", 0.0306, 0.9476, 0.8723], ["O", 0.3311, 0.1687, 0.6559], ["O", 0.984, 0.9827, 0.6551], ["O", 0.8013, 0.6523, 0.9586], ["O", 0.8115, 0.0854, 0.8249], ["O", 0.7835, 0.219, 0.885], ["O", 0.2, 0.0913, 0.9015], ["Y", 0.5979, 0.0697, 0.8103], ["O", 0.1681, 0.834, 0.6568], ["Y", 0.9566, 0.6347, 0.931], ["Y", 0.7357, 0.0375, 0.7494], ["O", 0.149, 0.8206, 0.9563], ["O", 0.7647, 0.4787, 0.9035], ["Y", 0.8913, 0.9364, 0.806], ["O", 0.5623, 0.4093, 0.7764], ["O", 0.4381, 0.5801, 0.7721], ["O", 0.2507, 0.6852, 0.7782], ["O", 0.0739, 0.0778, 0.8346], ["O", 0.2255, 0.2967, 0.7778], ["O", 0.6663, 0.3349, 0.6548], ["Y", 0.6948, 0.6208, 0.8727], ["O", 0.3303, 0.668, 0.6548], ["O", 0.4931, 0.0128, 0.657], ["Y", 0.4266, 0.7088, 0.809], ["O", 0.9768, 0.9542, 0.716], ["Y", 0.0173, 0.3307, 0.6823], ["Y", 0.6661, 0.1779, 0.6823], ["O", 0.8354, 0.1756, 0.7122], ["Y", 0.8276, 0.9868, 0.6835], ["Y", 0.082, 0.1815, 0.9289], ["Y", 0.3679, 0.8592, 0.7479], ["Y", 0.3961, 0.221, 0.8729], ["Y", 0.2546, 0.0387, 0.8139], ["O", 0.7044, 0.2074, 0.7702], ["O", 0.8383, 0.8346, 0.8495], ["Y", 0.3279, 0.3274, 0.684], ["O", 0.2757, 0.469, 0.8247], ["O", 0.0363, 0.5265, 0.8998], ["Y", 0.1765, 0.6638, 0.685], ["O", 0.3445, 0.6848, 0.7169], ["O", 0.0348, 0.4067, 0.7787], ["Y", 0.0391, 0.2597, 0.8104], ["O", 0.3109, 0.6754, 0.9028], ["O", 0.0141, 0.4989, 0.6568], ["O", 0.554, 0.8939, 0.7776], ["O", 0.3364, 0.6464, 0.9609], ["Y", 0.1237, 0.1311, 0.7438], ["O", 0.2542, 0.6983, 0.8391], ["O", 0.7916, 0.7472, 0.7776], ["Y", 0.7352, 0.9851, 0.87], ["Y", 0.0721, 0.58, 0.8079], ["Y", 0.4998, 0.7954, 0.93], ["Y", 0.6749, 0.1572, 0.9292], ["Y", 0.211, 0.5136, 0.8673], ["O", 0.5006, 0.4312, 0.8901], ["Y", 0.5131, 0.2194, 0.7478], ["O", 0.165, 0.3144, 0.7155], ["O", 0.0866, 0.9534, 0.7796], ["O", 0.6637, 0.849, 0.7178], ["Y", 0.8279, 0.849, 0.9339], ["O", 0.5598, 0.9646, 0.8995], ["O", 0.9321, 0.096, 0.7715], ["Hf", 0.4031, 0.4143, 0.8018], ["O", 0.8339, 0.1627, 0.6556], ["O", 0.6536, 0.7641, 0.9008], ["O", 0.052, 0.4907, 0.7173], ["O", 0.3675, 0.2556, 0.8271], ["Y", 0.5641, 0.389, 0.9325], ["O", 0.3562, 0.2207, 0.9605], ["O", 0.8424, 0.1529, 0.9555], ["Y", 0.7371, 0.5547, 0.8027], ["O", 0.6585, 0.823, 0.9617], ["O", 0.0176, 0.0041, 0.9594], ["Y", 0.3299, 0.0156, 0.6851]]}, "definitions": "The barrier for holes is the channel's valence edge less the insulator's, and that for electrons is the insulator's conduction edge less the channel's. By our own rule, the glass's valence edge passes over one filled level for every 20 anions, which in oxides usually puts it 0.2 to 0.7 eV under the highest, and with nitrogen can put it further. Its conduction edge passes over up to as many empty levels that are spread over fewer than ten atoms.", "run_times": ["r²SCAN and HSE06 on the channel's crystal (4 atoms): 11 s on 16 vCPUs (Intel Xeon).", "melt, quench and vibrations of the glass with PET-MAD, 6 runs (102 atoms): 1,525 to 1,653 s each on 4 vCPUs (AMD EPYC).", "r²SCAN relaxation of the glass in the DFT code, 6 runs (102 atoms): 103 to 610 s each on 16 vCPUs (AMD EPYC, Intel Xeon).", "levels of the glass in the DFT code, once with HSE06 and twice with dielectric-dependent PBE0, 6 runs (102 atoms): 237 to 523 s each on 16 vCPUs (AMD EPYC).", "melt and quench of the insulator on the channel with PET-MAD, 10 runs (279 atoms): 675 to 1,800 s each on 16 vCPUs (AMD EPYC, Intel Xeon).", "r²SCAN relaxation of the stack in the DFT code, 10 runs (369 atoms): 361 to 795 s each on 16 vCPUs (AMD EPYC, Intel Xeon)."]}